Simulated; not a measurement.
{"formula": "AgCu3O4", "space_group": "P4_2/m", "property": "relaxed structure and formation energy", "method": {"name": "r²SCAN", "program": "dft", "known_error": "On oxides and halides in our tests, it missed measured formation enthalpies by 0.07 eV per atom and volumes by 1% on average. Its competing phases and elements may have used any of our builds. Put on one zero, their energies agreed within 0.13 meV per atom in nine of ten, but about one magnetic run in fifty ended in another state."}, "notes": ["A learned potential took the relaxation's first steps, and DFT finished it. No distortion of lower symmetry was looked for, except any that an order of spins or orbitals brings, so the crystal may be unstable against one.", "The hull is built from a list of measured and predicted phases of these elements, in the same method. Most of those were relaxed by a learned potential and then loosely by DFT, which in a few left the potential's cell as it was.", "In our tests the cohesive energies of 22 transition metals missed by 0.4 eV per atom on average, and a compound carries its elements' errors in proportion.", "A label such as Cu1 counts that element's sites, in the structure's order.", "The formation energy is relative to fcc Ag, fcc Cu and O₂ molecules.", "Our list of phases has no other structure of this formula, so none was compared.", "r²SCAN binds monovalent Cu in oxides too weakly against divalent Cu and the metal, by about 0.1 eV for each Cu atom in our test against measurement. So it makes Cu₂O unstable against CuO and Cu, though the real one is stable.", "Its gap is called direct or indirect in the zone of the magnetic cell, which is twice as large as the crystal's primitive cell and folds its bands.", "r²SCAN can choose the wrong magnetic order, or give one to a crystal that really has none."], "caution": "Some of these results are doubtful; see the notes after them.", "values": {"formation_energy_eV_per_atom": -0.605, "energy_above_hull_meV_per_atom": 35, "cohesive_energy_eV_per_atom": 3.84, "band_gap_eV": 0.12, "gap_is_direct": false, "least_direct_gap_eV": 0.47, "density_g_per_cm3": 6.71, "volume_Å3_per_atom": 11.21, "magnetic_order": "antiferromagnetic", "kind_of_order_is_decided_in_this_method": true, "net_moment_μB_per_formula_unit": 0.0, "dimensions_of_bonding": 3, "is_polar": false, "nearest_neighbours_Å": {"Cu–O": 1.85, "Ag–O": 2.36}, "neighbours": {"Ag": "4 O at 2.36 Å and 2 Ag at 2.68 Å", "Cu1": "4 O at 1.85 Å [CuO₄ square, angles 85 to 95°]", "Cu2": "4 O (2 at 1.92 and 2 at 1.95 Å) and 2 Cu at 2.79 and 2.83 Å [CuO₄ square, angles 80 to 97°]", "O": "3 Cu (1 at 1.85, 1 at 1.92 and 1 at 1.95 Å) and 1 Ag at 2.36 Å"}, "shortest_distances_of_other_pairs_Å": {"Ag–Cu": 3.19}, "lowest_mixture_of_other_formulas": [{"formula": "CuO", "space_group": "C2/c", "share_of_atoms": 0.5, "formation_energy_eV_per_atom": -0.771, "structure_is_from": "the Materials Project"}, {"formula": "AgCuO2", "space_group": "P6_3/mmc", "share_of_atoms": 0.5, "formation_energy_eV_per_atom": -0.511}], "energy_above_that_mixture_meV_per_atom": 35}, "structure": {"cell": {"a": 5.78, "c": 5.369}, "sites": [["Ag", "2e", 0, 0, 0.25], ["Cu", "2c", 0, 0.5, 0], ["Cu", "4j", 0.4323, 0.2687, 0], ["O", "8k", 0.1904, 0.3613, 0.2334]], "relaxed_in": "r²SCAN", "before_relaxation": {"source": "a calculated one, made by putting other elements into a structure from the Materials Project or the Crystallography Open Database and relaxing it with the learned potential PET-OMat", "space_group": "P4_2/m", "cell": {"a": 5.808, "c": 5.42}, "sites": [["Ag", "2e", 0, 0, 0.25], ["Cu", "2c", 0, 0.5, 0], ["Cu", "4j", 0.4387, 0.2704, 0], ["O", "8k", 0.1953, 0.3527, 0.2356]]}}, "notes_on_the_results": {"notes": ["Through its 4 O, Ag shares corners with 12 Cu. Through its 4 O, Cu1 shares edges with 2 Cu, and corners with 4 Ag and 4 Cu (Cu–O–Cu 112°). Through its 4 O, Cu2 shares an edge with 1 Cu, and corners with 4 Ag and 6 Cu (Cu–O–Cu 112 to 119°).", "The AgCuO₂ in the mixture lies 28 meV per atom below a measured form, which is in space group C2/m (COD 1509290).", "Against the structure on which the magnetic orders were first compared, the lowest one's relaxation shifts atoms by up to 0.09 Å.", "Without a U, the gap in r²SCAN of a compound with moments on an open d shell can be several times too narrow."]}, "run_times": {"relaxation_and_ground_state": ["The learned potential PET-MAD, first guess at the structure, which DFT may not use (16 atoms): 12 s on 4 vCPUs (Intel Xeon).", "r²SCAN single point, 7 runs (16 atoms): from 13 s (144 k-points, light settings) to 27 s (144 k-points, spin-polarised, light settings) on 4 vCPUs (AMD EPYC), summing to 2.2 min.", "r²SCAN single point, 12 runs (spin-polarised): from 12 s (16 atoms, 144 k-points, light settings) to 74 s (32 atoms, 288 k-points) on 16 vCPUs (AMD EPYC), summing to 5.5 min.", "r²SCAN relaxation, 4 runs (spin-polarised): from 32 s (16 atoms, 250 k-points, 7 steps) to 2.4 min (32 atoms, 128 k-points, 7 steps) on 16 vCPUs (AMD EPYC), summing to 5.8 min.", "r²SCAN single point with band energies, 2 runs (32 atoms, 288 k-points, spin-polarised): 1.9 min (bands at 69 k-points) and 2.7 min (bands at 129 k-points) on 16 vCPUs (AMD EPYC).", "Together these used 4.4 vCPU-hours."]}}